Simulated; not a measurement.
{"subject": "A step of wet etching: the Si–Si bond of Si(SiH₃)₃–SiH₃, attacked in water by H₂O₂ with HF, as an oxidant, with 3 further water molecules", "context": "The cluster is a free molecule that stands for one site of silicon, with no lattice to hold it. The etchant is met in mixtures of HF and H₂O₂. Clusters and etchants are crossed systematically, so this needn't be a workable etch, and one step's rate isn't a film's etch rate.", "cluster_smiles": "[SiH3][Si:1]([SiH3])([SiH3])[SiH3:2]", "etchant_smiles": "[OH:3][OH:4].F", "numbered_atoms": "1 is the centre, 2 leaves it, and 3 or an atom like it attacks, and parts from 4. Protons on N, O, S and halogens are free to move, so the names are of the starting forms.", "total_charge": 0, "method": {"search": "A learned potential (OrbMol-v2), with a correction for the solvent that we fitted to DFT, searched at random for the complexes, intermediates and saddles, with protons passing directly or by way of the other molecules. It kept only paths on which the named etchant breaks the named bond, though a water may bind the centre too, and which leave the cluster's other bonds whole. So an attack by another of the molecules, on another bond or on a capping group may be faster. Most of that search ran on a quicker network that we taught to copy the potential, which then refined the lowest. All structures are closed shells, so no path by way of radicals, or of the solid's own electrons and holes, was searched.", "structures_and_vibrations": "B3LYP-D4 in PySCF, in a C-PCM continuum of water with SMD's radii (but at least 2 Å for metals), then converged the lowest candidates, followed each saddle downhill to both its ends by relaxations in short steps, and gave the vibrations, by differences of its forces. Its basis is def2-SVP on H to F, and def2-TZVP on heavier atoms without the main groups' f functions, with diffuse functions on N, chalcogens and halogens. Every structure, vibration and energy here is from DFT or beyond. ", "energies": "Final energies are single points by PySCF, in the def2-TZVPD basis with density fitting, in SMD's continuum of water at 25 °C, with SMD18's radii for Br and I and at least 2 Å for each metal. Elements past Kr have def2's scalar-relativistic core potentials, and there is no other relativity, no spin–orbit coupling and no counterpoise correction. The second continuum is C-PCM, with 1.2 times the van der Waals radii (1.32 Å for H, and at least 2.4 Å for metals) and no surface tensions. The values in a vacuum are on the same structures. There most ions with two or more negative charges don't bind their last electrons, which only the basis holds in. CCSD(T) is a composite estimate of its basis limit in a vacuum, with ωB97M-V's solvation energy added: Hartree–Fock in quadruple zeta, MP2's correlation extrapolated from triple and quadruple zeta (both by PySCF), and Psi4's DLPNO-CCSD(T) less its local MP2 in triple zeta, with its normal cut-offs, but for a tight one on pairs and looser ones on triples. The bases are jun-cc-pV(n+d)Z for H, B to F and Al to Cl, cc-pwCVnZ for the d block, and aug-cc-pwCVnZ less its highest diffuse shell for the heavier p block, with core potentials from Cu on. The d block's outer cores and the heavier p block's d shells are correlated, and other cores are frozen. On 14 small reactions of ours, the local approximation was 0.014 eV (0.6% of their mean size) from canonical CCSD(T) on average, and at most 0.04 eV (3%), and bound every complex a little too weakly.", "charges_and_bond_orders": "Charges, Wiberg's bond orders (both in intrinsic atomic orbitals) and frontier levels are ωB97M-V's in SMD. Atoms are numbered by their lines in that point's own structure, and angles are in degrees.", "free_energies": "A free energy adds to each method's energy the zero-point and thermal terms of a rigid rotor and harmonic oscillator, with Grimme's free-rotor entropy for soft modes, at 1 mol/L. Each state is the lowest arrangement that was found for it, with no symmetry number or entropy of conformers, so values are for one bond. Changes of conformer and of hydrogen bonds, the moves of protons away from an intermediate's centre or within the reactants' and products' complexes, and a metal's uptake of water are all taken to be fast.", "barriers_and_rates": "The barrier is the largest rise in free energy along the path, from the separate reactants, their complex, or any intermediate that is reached before that rise's top. B3LYP-D4, with estimated thermal terms, judges which minima off the path are so reached. But where such a minimum seemed deep enough to raise the barrier, and its way in lay within about 30 kJ/mol of that top, ωB97M-V at 25 °C settles it for all methods. Every method's barrier is along the path that is lowest by ωB97M-V, which needn't be its own lowest. Rates are Eyring's, with no tunnelling or recrossing. The continuum is that of pure water at 25 °C at every temperature, which is a rough stand-in for a hot or concentrated bath, and its own entropy is counted in the energy. Bringing molecules together costs a gas's entropy here, so a barrier from the separate reactants probably grows too fast with temperature, by roughly 15 kJ/mol in 100 K, and these rates give no reliable activation energy."}, "known_errors": "These calculations missed their check against measurements, in every method. On 31 measured rates of molecules in water, ωB97M-V's barriers are 13 kJ/mol (17%) off on average, which is over a hundredfold in rate. It orders 49 of 53 clearly different pairs of molecules' rates rightly, but its differences are about as far off as the measured ones are large. Against 19 etch rates of Si, Ge and their compounds, each taken as one site's barrier, it's 27 kJ/mol (30%) off, and orders only 16 of 21 clear pairs rightly, so it doesn't predict selectivities. Its 22 activation energies are 30 kJ/mol (51%) too low on average. No molecule tested an oxidation, fluoride's attack on Si, or any bond of Si or Ge but Si–O, and nothing tested HfO₂, ZrO₂, a low-k film or any III–V compound but AlN. For Si–Si and Si–H bonds, ωB97M-V's barriers are 4 kJ/mol (5%) off on average against five etch rates of silicon, in baths with no oxidant. In our oxidations by peroxides, ωB97M-V is on average 14 kJ/mol (about 12% of the barrier) above CCSD(T) at 100 highest saddles whose O–O is over 1.7 Å, by up to 49, but on average level with it at 292 shorter ones. So a barrier with a long O–O is probably too high, and its choice between two mechanisms with unlike O–O lengths is unreliable. The products' complex is the lowest oxidised form that was found, which may lie further steps beyond the last saddle. In our own tests, three new searches in place of the one, with an earlier and less thorough way of following them up, moved 102 barriers by 4 kJ/mol (6%) on average, 13 of them by over 10, and by at most 26. Converging and vibrating the structures again in a triple-zeta basis on every atom moved 21 smaller cases' barriers by 1.2 kJ/mol (1.4%) on average, and by at most 4. The forces leave out the grid's response. Adding it, on a finer grid, moved 34 structures' free energies by 0.3 kJ/mol on average (0.4% of a typical barrier), and by at most 3.", "separate_reactants": {"about": "The zero of every level is the cluster alone at 1 mol/L, and the etchant together with its waters at 1 mol/L, each in the continuum. That leaves out the coming together of HF and H₂O₂ from a dilute bath, whose free energy is +10 kJ/mol by ωB97M-V at 1 mol/L, from three waters round each.", "cluster": {"centre": "Si2", "centre's_charge": -0.2, "centre's_neighbours": [{"atoms": "Si2–Si5", "group": "SiH₃, which leaves", "length_ang": 2.345, "bond_order": 0.99, "charge": 0.43}, {"atoms": "Si2–Si1", "group": "SiH₃", "length_ang": 2.344, "bond_order": 0.99, "charge": 0.43, "angle_from_the_leaving_atom": 109}, {"atoms": "Si2–Si3", "group": "SiH₃", "length_ang": 2.345, "bond_order": 0.99, "charge": 0.43, "angle_from_the_leaving_atom": 109}, {"atoms": "Si2–Si4", "group": "SiH₃", "length_ang": 2.344, "bond_order": 0.99, "charge": 0.43, "angle_from_the_leaving_atom": 109}], "highest_filled_eV": -9.749, "lowest_empty_eV": 0.969}, "etchant_with_its_waters": {"molecules": "H₂O₂ + HF + 3 H₂O", "highest_filled_eV": -10.851}}, "mechanism": "oxidation in several steps", "lowest_path_found": [{"point": "the reactants' complex", "molecules": "Si₅H₁₂ + H₂O₂ + HF + 3 H₂O", "free_energy_at_25_C_kJ_per_mol": {"ωB97M-V": 28.8, "PBE0-D3(BJ)": 27.3, "r²SCAN-D4": 29.0, "LC-ωPBE-D3(BJ)": 26.0, "ωB97M-V in C-PCM": 32.6}, "energy_without_thermal_terms_by_ωB97M-V_kJ_per_mol": -18.3, "centre": "Si2", "centre's_charge": -0.2, "centre's_neighbours": [{"atoms": "Si2–Si5", "group": "SiH₃, which leaves", "length_ang": 2.346, "bond_order": 0.99, "charge": 0.42}, {"atoms": "Si2–Si1", "group": "SiH₃", "length_ang": 2.346, "bond_order": 0.99, "charge": 0.43, "angle_from_the_leaving_atom": 108}, {"atoms": "Si2–Si3", "group": "SiH₃", "length_ang": 2.345, "bond_order": 0.99, "charge": 0.42, "angle_from_the_leaving_atom": 113}, {"atoms": "Si2–Si4", "group": "SiH₃", "length_ang": 2.345, "bond_order": 0.99, "charge": 0.42, "angle_from_the_leaving_atom": 109}]}, {"point": "saddle 1", "what": "Between the two ends of its descents, Si5–F8 forms, H30 moves from O11 to O10 and H31 moves from F8 to O11.", "unstable_mode_per_cm": "131i", "that_mode_mostly_changes": ["Si5–F8", "F8–H31", "O10–H30"], "free_energy_at_25_C_kJ_per_mol": {"ωB97M-V": 76.3, "PBE0-D3(BJ)": 72.9, "r²SCAN-D4": 74.4, "LC-ωPBE-D3(BJ)": 78.2, "ωB97M-V in C-PCM": 91.3}, "energy_without_thermal_terms_by_ωB97M-V_kJ_per_mol": 27.6, "centre": "Si2", "centre's_charge": -0.26, "centre's_neighbours": [{"atoms": "Si2–Si5", "group": "SiH₃(F), which leaves", "length_ang": 2.438, "bond_order": 0.82, "charge": 0.66}, {"atoms": "Si2–Si1", "group": "SiH₃", "length_ang": 2.344, "bond_order": 0.99, "charge": 0.39, "angle_from_the_leaving_atom": 114}, {"atoms": "Si2–Si3", "group": "SiH₃", "length_ang": 2.344, "bond_order": 0.99, "charge": 0.39, "angle_from_the_leaving_atom": 113}, {"atoms": "Si2–Si4", "group": "SiH₃", "length_ang": 2.345, "bond_order": 0.99, "charge": 0.38, "angle_from_the_leaving_atom": 114}], "other_changing_bonds": [{"atoms": "Si5–F8", "length_ang": 1.987, "bond_order": 0.24}, {"atoms": "F8–H31", "length_ang": 1.398, "bond_order": 0.22}, {"atoms": "O10–H30", "length_ang": 1.361, "bond_order": 0.29}, {"atoms": "O11–H30", "length_ang": 1.095, "bond_order": 0.54}, {"atoms": "O11–H31", "length_ang": 1.046, "bond_order": 0.61}], "other_imaginary_modes_counted_as_real_per_cm": ["17i"]}, {"point": "intermediate 1", "what": "an intermediate with the bond whole", "molecules": "Si₅H₁₂F⁻ + H₂O₂ + H₃O⁺ + 2 H₂O", "free_energy_at_25_C_kJ_per_mol": {"ωB97M-V": 74.1, "PBE0-D3(BJ)": 70.8, "r²SCAN-D4": 72.8, "LC-ωPBE-D3(BJ)": 79.8, "ωB97M-V in C-PCM": 91.8}, "energy_without_thermal_terms_by_ωB97M-V_kJ_per_mol": 18.0, "centre": "Si2", "centre's_charge": -0.28, "centre's_neighbours": [{"atoms": "Si2–Si5", "group": "SiH₃(F), which leaves", "length_ang": 2.493, "bond_order": 0.76, "charge": 0.75}, {"atoms": "Si2–Si1", "group": "SiH₃", "length_ang": 2.344, "bond_order": 0.99, "charge": 0.38, "angle_from_the_leaving_atom": 114}, {"atoms": "Si2–Si3", "group": "SiH₃", "length_ang": 2.344, "bond_order": 0.99, "charge": 0.38, "angle_from_the_leaving_atom": 114}, {"atoms": "Si2–Si4", "group": "SiH₃", "length_ang": 2.345, "bond_order": 1.0, "charge": 0.37, "angle_from_the_leaving_atom": 116}]}, {"point": "saddle 2", "what": "Between the two ends of its descents, Si2–Si5 breaks.", "unstable_mode_per_cm": "46i", "that_mode_mostly_changes": ["Si2–Si5"], "free_energy_at_25_C_kJ_per_mol": {"ωB97M-V": 79.0, "PBE0-D3(BJ)": 86.8, "r²SCAN-D4": 86.6, "LC-ωPBE-D3(BJ)": 100.7, "ωB97M-V in C-PCM": 99.8}, "energy_without_thermal_terms_by_ωB97M-V_kJ_per_mol": 27.6, "centre": "Si2", "centre's_charge": -0.52, "centre's_neighbours": [{"atoms": "Si2–Si5", "group": "SiH₃(F), which leaves", "length_ang": 4.057, "bond_order": 0, "charge": 1.08}, {"atoms": "Si2–Si1", "group": "SiH₃", "length_ang": 2.349, "bond_order": 1.02, "charge": 0.34, "angle_from_the_leaving_atom": 71}, {"atoms": "Si2–Si3", "group": "SiH₃", "length_ang": 2.351, "bond_order": 1.02, "charge": 0.35, "angle_from_the_leaving_atom": 124}, {"atoms": "Si2–Si4", "group": "SiH₃", "length_ang": 2.35, "bond_order": 1.02, "charge": 0.35, "angle_from_the_leaving_atom": 138}], "other_imaginary_modes_counted_as_real_per_cm": ["20i"]}, {"point": "intermediate 2", "what": "an intermediate with the bond broken and nothing in its place", "molecules": "Si₄H₉⁻ + SiH₃F + H₂O₂ + H₃O⁺ + 2 H₂O", "free_energy_at_25_C_kJ_per_mol": {"ωB97M-V": 72.3, "PBE0-D3(BJ)": 76.7, "r²SCAN-D4": 75.6, "LC-ωPBE-D3(BJ)": 89.7, "ωB97M-V in C-PCM": 92.5}, "energy_without_thermal_terms_by_ωB97M-V_kJ_per_mol": 12.9, "centre": "Si2", "centre's_charge": -0.52, "centre's_neighbours": [{"atoms": "Si2–Si5", "group": "SiH₃(F), which leaves", "length_ang": 3.364, "bond_order": 0.14, "charge": 1.04}, {"atoms": "Si2–Si1", "group": "SiH₃", "length_ang": 2.348, "bond_order": 1.02, "charge": 0.36, "angle_from_the_leaving_atom": 101}, {"atoms": "Si2–Si3", "group": "SiH₃", "length_ang": 2.348, "bond_order": 1.01, "charge": 0.35, "angle_from_the_leaving_atom": 85}, {"atoms": "Si2–Si4", "group": "SiH₃", "length_ang": 2.353, "bond_order": 1.01, "charge": 0.37, "angle_from_the_leaving_atom": 162}]}, {"point": "saddle 3", "what": "Between the two ends of its descents, Si2–O7 forms, O6–O7 breaks and H25 moves from O10 to O6.", "unstable_mode_per_cm": "507i", "that_mode_mostly_changes": ["O6–O7", "Si2–O7"], "free_energy_at_25_C_kJ_per_mol": {"ωB97M-V": 117.3, "PBE0-D3(BJ)": 115.2, "r²SCAN-D4": 89.5, "LC-ωPBE-D3(BJ)": 149.3, "ωB97M-V in C-PCM": 132.8}, "energy_without_thermal_terms_by_ωB97M-V_kJ_per_mol": 68.8, "centre": "Si2", "centre's_charge": -0.48, "centre's_neighbours": [{"atoms": "Si2–Si5", "group": "SiH₃(F), which leaves", "length_ang": 3.412, "bond_order": 0.14, "charge": 1.04}, {"atoms": "Si2–Si1", "group": "SiH₃", "length_ang": 2.349, "bond_order": 1.0, "charge": 0.35, "angle_from_the_leaving_atom": 85}, {"atoms": "Si2–Si3", "group": "SiH₃", "length_ang": 2.341, "bond_order": 1.02, "charge": 0.37, "angle_from_the_leaving_atom": 102}, {"atoms": "Si2–Si4", "group": "SiH₃", "length_ang": 2.343, "bond_order": 1.01, "charge": 0.38, "angle_from_the_leaving_atom": 156}, {"atoms": "Si2–O7", "group": "OH(O)", "length_ang": 2.692, "bond_order": 0.15, "charge": -0.41, "hydrogen_bonds_accepted": 0, "angle_from_the_leaving_atom": 76}], "other_changing_bonds": [{"atoms": "O6–O7", "length_ang": 1.611, "bond_order": 0.85}, {"atoms": "O6–H25", "length_ang": 1.554, "bond_order": 0.17}, {"atoms": "O10–H25", "length_ang": 1.024, "bond_order": 0.66}]}, {"point": "the products' complex", "molecules": "Si₅H₁₂O + HF + 4 H₂O", "free_energy_at_25_C_kJ_per_mol": {"ωB97M-V": -443.7, "PBE0-D3(BJ)": -423.2, "r²SCAN-D4": -431.1, "LC-ωPBE-D3(BJ)": -437.5, "ωB97M-V in C-PCM": -439.7}, "energy_without_thermal_terms_by_ωB97M-V_kJ_per_mol": -497.9, "centre": "Si2", "centre's_charge": 0.46, "centre's_neighbours": [{"atoms": "Si2–Si5", "group": "SiH₃(O), which leaves", "length_ang": 3.104, "bond_order": 0, "charge": 1.01}, {"atoms": "Si2–Si1", "group": "SiH₃", "length_ang": 2.349, "bond_order": 0.97, "charge": 0.39}, {"atoms": "Si2–Si3", "group": "SiH₃", "length_ang": 2.356, "bond_order": 0.96, "charge": 0.37}, {"atoms": "Si2–Si4", "group": "SiH₃", "length_ang": 2.355, "bond_order": 0.96, "charge": 0.37}, {"atoms": "Si2–O7", "group": "O(Si)", "length_ang": 1.685, "bond_order": 0.69, "charge": -0.98, "hydrogen_bonds_accepted": 1}]}], "barrier": {"at_25_C_kJ_per_mol": {"ωB97M-V": 117.3, "PBE0-D3(BJ)": 115.2, "r²SCAN-D4": 89.5, "LC-ωPBE-D3(BJ)": 149.3, "ωB97M-V in C-PCM": 132.8}, "range_over_the_methods_kJ_per_mol": 59.8, "that_range_as_percent_of_ωB97M-V's_barrier": 51, "by_ωB97M-V_it_runs": "from the separate reactants to saddle 3", "its_parts_by_ωB97M-V_kJ_per_mol": {"energy_in_a_vacuum": 126.1, "the_continuum": -57.3, "zero_point_energy": 0.5, "thermal_enthalpy": 4.1, "minus_T_times_entropy": 43.9}, "the_same_rise_by_the_structures'_B3LYP-D4_kJ_per_mol": 129.3}, "rates": [{"celsius": 25, "barrier_by_ωB97M-V_kJ_per_mol": 117.3, "log10_of_the_rate_per_second_with_1_mol_per_L_of_etchant_with_its_parts_together": {"ωB97M-V": -7.8, "PBE0-D3(BJ)": -7.4, "r²SCAN-D4": -2.9, "LC-ωPBE-D3(BJ)": -13.4, "ωB97M-V in C-PCM": -10.5}}, {"celsius": 80, "barrier_by_ωB97M-V_kJ_per_mol": 126.1, "log10_of_the_rate_per_second_with_1_mol_per_L_of_etchant_with_its_parts_together": {"ωB97M-V": -5.8, "PBE0-D3(BJ)": -5.5, "r²SCAN-D4": -1.7, "LC-ωPBE-D3(BJ)": -10.5, "ωB97M-V in C-PCM": -8.1}}], "another_path": {"mechanism": "oxidation in one step", "points": ["the reactants' complex", {"point": "saddle 4", "what": "Between the two ends of its descents, Si2–O7 forms, Si5–O7 forms, Si2–Si5 breaks, O6–O7 breaks, H24 moves from O11 to O6, H27 moves from O9 to F8, H28 moves from O7 to O9 and H31 moves from F8 to O11.", "unstable_mode_per_cm": "513i", "that_mode_mostly_changes": ["O6–O7", "Si2–O7"], "free_energy_at_25_C_kJ_per_mol": {"ωB97M-V": 122.0, "PBE0-D3(BJ)": 107.3, "r²SCAN-D4": 77.4, "LC-ωPBE-D3(BJ)": 140.9, "ωB97M-V in C-PCM": 133.7}, "energy_without_thermal_terms_by_ωB97M-V_kJ_per_mol": 73.6, "centre": "Si2", "centre's_charge": -0.2, "centre's_neighbours": [{"atoms": "Si2–Si5", "group": "SiH₃(O), which leaves", "length_ang": 2.465, "bond_order": 0.7, "charge": 0.66}, {"atoms": "Si2–Si1", "group": "SiH₃", "length_ang": 2.338, "bond_order": 0.98, "charge": 0.41, "angle_from_the_leaving_atom": 124}, {"atoms": "Si2–Si3", "group": "SiH₃", "length_ang": 2.342, "bond_order": 0.99, "charge": 0.4, "angle_from_the_leaving_atom": 106}, {"atoms": "Si2–Si4", "group": "SiH₃", "length_ang": 2.345, "bond_order": 0.98, "charge": 0.41, "angle_from_the_leaving_atom": 103}, {"atoms": "Si2–O7", "group": "O(O)(Si)", "length_ang": 2.568, "bond_order": 0.16, "charge": -0.56, "hydrogen_bonds_accepted": 1, "angle_from_the_leaving_atom": 42}], "other_changing_bonds": [{"atoms": "Si5–O7", "length_ang": 1.824, "bond_order": 0.44}, {"atoms": "O6–O7", "length_ang": 1.636, "bond_order": 0.79}, {"atoms": "O6–H24", "length_ang": 1.455, "bond_order": 0.23}, {"atoms": "F8–H27", "length_ang": 1.064, "bond_order": 0.49}, {"atoms": "O9–H27", "length_ang": 1.311, "bond_order": 0.33}, {"atoms": "O11–H24", "length_ang": 1.054, "bond_order": 0.6}]}, "the products' complex"], "barrier_at_25_C_kJ_per_mol": {"ωB97M-V": 122.0, "PBE0-D3(BJ)": 107.3, "r²SCAN-D4": 77.4, "LC-ωPBE-D3(BJ)": 140.9, "ωB97M-V in C-PCM": 133.7}}, "net_reaction": {"about": "That bond's reaction with the neutral reagent, between separate molecules in the continuum with no explicit water, each at 1 mol/L but for water, which is pure. The path's own products may differ from these, as by taking up water. Against eight measured equilibria, ωB97M-V's net reactions are 28 kJ/mol (109%) too favourable for the four in which HF replaces a borate's OH, and 6 (47%) off on average for the rest.", "smiles": "OO + [SiH3][Si]([SiH3])([SiH3])[SiH3] >> O + [SiH3]O[Si]([SiH3])([SiH3])[SiH3]", "free_energy_at_25_C_kJ_per_mol": {"ωB97M-V": -464.9, "PBE0-D3(BJ)": -438.6, "r²SCAN-D4": -451.6, "LC-ωPBE-D3(BJ)": -453.8, "CCSD(T)": -471.8, "ωB97M-V in C-PCM": -466.9}, "energy_without_thermal_terms_by_ωB97M-V_kJ_per_mol": -478.3}, "other_saddles_or_held_points": {"about": "These are the structures' own B3LYP-D4 energies, with no thermal terms, above the reactants' complex. None is on the paths above.", "list": [{"between": ["the reactants' complex", "an intermediate with the bond whole"], "is_a_saddle": true, "energy_kJ_per_mol": 96.2, "changing_bonds_ang": ["Si–O 1.89", "O–H 2.65", "F–H 1.02", "O–H 1.40", "O–H 1.42", "O–H 1.07"]}]}, "starts_in_the_search": 7634, "series": ["Si–SiH₃, with H or SiH₃ on the centre, in which what changes is the number of SiH₃ groups on the centre", "Si–SiH₃, with OH or SiH₃ on the centre, in which what changes is the number of SiH₃ groups on the centre", "Si–SiH₃, with F or SiH₃ on the centre, in which what changes is the number of SiH₃ groups on the centre", "Si–SiH₃, with SiH₃ or OSiH₃ on the centre, in which what changes is the number of OSiH₃ groups on the centre", "Si(SiH₃)₃–SiH₃ with each etchant"], "structures_ang": {"the separate cluster": ["Si -1.645 -0.179 1.660", "Si 0.002 0.001 0.002", "Si -0.176 2.089 -1.051", "Si 2.125 -0.210 0.975", "Si -0.302 -1.699 -1.583", "H -1.563 -1.501 2.335", "H -2.999 -0.040 1.061", "H -1.471 0.885 2.684", "H 0.858 2.225 -2.111", "H 0.011 3.185 -0.065", "H -1.516 2.241 -1.677", "H 2.344 0.861 1.983", "H 2.256 -1.527 1.652", "H 3.184 -0.105 -0.063", "H -1.643 -1.584 -2.216", "H 0.732 -1.605 -2.648", "H -0.197 -3.035 -0.939"], "the reactants' complex": ["Si -2.838 -0.108 3.341", "Si -1.287 0.516 1.696", "Si -0.073 -1.383 1.050", "Si 0.195 2.087 2.609", "Si -2.449 1.525 -0.075", "O -0.824 0.133 -3.470", "O -0.347 -0.297 -2.182", "F 3.775 0.251 -1.296", "O 3.441 -2.122 -1.416", "O 1.105 -2.596 -2.584", "O 1.408 1.575 -1.564", "H -3.808 -1.098 2.802", "H -3.598 1.080 3.816", "H -2.144 -0.719 4.506", "H 0.428 -2.069 2.272", "H -0.931 -2.336 0.300", "H 1.095 -1.016 0.214", "H 0.965 1.497 3.736", "H 1.158 2.537 1.567", "H -0.540 3.279 3.112", "H -3.181 0.517 -0.886", "H -3.444 2.479 0.486", "H -1.535 2.285 -0.965", "H -1.694 0.516 -3.257", "H 2.560 -2.320 -1.856", "H 0.563 -1.776 -2.481", "H 3.626 -0.772 -1.334", "H 3.383 -2.502 -0.525", "H 1.202 1.998 -0.716", "H 1.202 -2.720 -3.540", "H 2.277 1.135 -1.427", "H 0.310 0.424 -1.934"], "saddle 1": ["Si 0.364 -2.845 -2.942", "Si -0.260 -0.932 -1.741", "Si -1.203 0.510 -3.330", "Si -2.056 -1.627 -0.404", "Si 1.574 0.096 -0.507", "O -1.841 2.529 1.686", "O -1.698 2.436 0.260", "F 3.023 0.965 0.538", "O 0.339 -1.441 2.806", "O 0.118 1.222 3.201", "O 2.315 2.123 2.569", "H -0.753 -3.437 -3.733", "H 1.465 -2.545 -3.901", "H 0.862 -3.915 -2.031", "H -0.207 0.882 -4.377", "H -1.661 1.780 -2.698", "H -2.379 -0.072 -4.038", "H -2.686 -0.486 0.318", "H -3.135 -2.299 -1.183", "H -1.606 -2.598 0.636", "H 0.752 1.227 0.007", "H 1.826 -1.076 0.373", "H 2.458 0.319 -1.677", "H -1.696 3.478 1.859", "H -0.578 1.618 2.629", "H -0.793 2.078 0.157", "H -0.473 -1.944 2.634", "H 0.880 -1.573 2.009", "H 0.118 0.243 3.026", "H 1.338 1.718 2.855", "H 2.646 1.624 1.712", "H 2.946 1.942 3.287"], "intermediate 1": ["Si -1.028 0.607 -3.323", "Si -0.246 -0.927 -1.732", "Si 0.219 -2.854 -2.982", "Si -2.175 -1.510 -0.534", "Si 1.688 -0.115 -0.384", "O -1.398 2.431 0.348", "O -1.461 2.710 1.753", "F 3.082 0.482 0.629", "O -0.017 -1.340 2.763", "O 0.113 1.176 3.271", "O 2.521 1.780 2.843", "H -1.457 1.881 -2.676", "H 0.039 0.969 -4.302", "H -2.192 0.126 -4.124", "H 1.360 -2.632 -3.919", "H -0.923 -3.338 -3.813", "H 0.612 -3.993 -2.101", "H -2.796 -0.332 0.136", "H -3.243 -2.134 -1.370", "H -1.865 -2.490 0.549", "H 0.932 1.106 0.026", "H 1.634 -1.341 0.468", "H 2.564 -0.076 -1.585", "H -0.529 1.985 0.251", "H -0.479 1.714 2.670", "H -1.154 3.635 1.814", "H -0.896 -1.673 2.518", "H 0.551 -1.545 1.997", "H 0.015 0.183 3.037", "H 1.106 1.455 3.087", "H 2.641 2.730 2.687", "H 2.782 1.331 1.996"], "saddle 2": ["Si 0.368 -1.905 -1.906", "Si -1.191 -0.226 -1.389", "Si -2.109 -0.055 -3.546", "Si -2.830 -1.679 -0.536", "Si 2.510 1.097 -0.383", "O -0.597 2.734 1.355", "O -1.621 2.489 0.380", "F 3.616 1.647 0.704", "O 0.139 -1.648 2.048", "O 0.270 0.765 2.875", "O 2.700 1.370 3.423", "H -0.124 -3.045 -2.742", "H 1.563 -1.374 -2.632", "H 0.932 -2.549 -0.676", "H -1.180 0.625 -4.503", "H -3.355 0.775 -3.561", "H -2.491 -1.334 -4.229", "H -4.151 -1.003 -0.348", "H -3.137 -2.924 -1.312", "H -2.469 -2.180 0.833", "H 1.557 2.202 -0.593", "H 1.896 -0.087 0.239", "H 3.254 0.765 -1.614", "H 0.092 3.217 0.860", "H -0.070 1.445 2.218", "H -1.322 1.648 -0.101", "H -0.765 -1.898 1.788", "H 0.680 -1.822 1.258", "H 0.211 -0.184 2.479", "H 1.253 0.983 3.086", "H 3.219 1.478 2.605", "H 3.152 0.671 3.923"], "intermediate 2": ["Si -0.829 -0.278 -3.476", "Si -0.221 -0.225 -1.209", "Si 1.548 -1.766 -1.298", "Si -1.815 -1.794 -0.479", "Si 2.195 2.116 -1.226", "O -1.122 2.045 0.997", "O -0.022 2.428 1.837", "F 3.495 3.110 -1.416", "O -2.372 0.344 2.755", "O -0.449 -1.212 3.170", "O 1.490 0.194 2.424", "H -2.181 0.322 -3.706", "H 0.103 0.513 -4.337", "H -0.894 -1.633 -4.111", "H 2.692 -1.289 -2.134", "H 1.223 -3.133 -1.817", "H 2.126 -1.992 0.065", "H -3.139 -1.179 -0.156", "H -2.123 -2.905 -1.433", "H -1.393 -2.487 0.780", "H 1.105 3.009 -0.789", "H 2.614 1.146 -0.198", "H 1.974 1.520 -2.555", "H -0.708 1.426 0.308", "H -0.542 -1.986 2.582", "H 0.326 3.228 1.400", "H -2.026 0.974 2.074", "H -3.134 -0.095 2.344", "H -1.290 -0.596 2.999", "H 0.392 -0.668 2.842", "H 1.056 1.030 2.130", "H 1.922 -0.166 1.632"], "saddle 3": ["Si 0.244 -2.560 -1.989", "Si -0.907 -0.638 -1.283", "Si -1.402 0.358 -3.342", "Si -2.979 -1.617 -0.795", "Si 2.185 0.637 -0.608", "O -1.451 2.176 1.917", "O -1.359 1.116 0.708", "F 3.724 1.196 -0.464", "O 0.153 -1.269 2.221", "O 0.383 1.051 3.317", "O 2.728 2.079 2.970", "H -0.455 -3.398 -3.013", "H 1.578 -2.235 -2.577", "H 0.520 -3.476 -0.840", "H -0.177 0.881 -4.018", "H -2.310 1.533 -3.176", "H -2.070 -0.527 -4.347", "H -4.036 -0.583 -0.580", "H -3.529 -2.548 -1.830", "H -2.926 -2.413 0.469", "H 1.370 1.609 0.150", "H 2.202 -0.706 -0.001", "H 1.899 0.641 -2.054", "H -1.263 3.013 1.454", "H -0.311 1.604 2.805", "H -0.402 1.135 0.505", "H -0.207 -1.058 1.337", "H 0.996 -1.716 2.044", "H 0.352 0.113 2.904", "H 1.308 1.450 3.146", "H 2.744 2.734 2.253", "H 3.395 1.419 2.717"], "the products' complex": ["Si -0.285 0.637 3.114", "Si -1.270 0.695 0.982", "Si -3.312 1.864 1.102", "Si -1.691 -1.484 0.194", "Si -0.351 2.424 -1.426", "O 1.023 -1.203 -2.988", "O -0.208 1.464 -0.076", "F 3.019 0.517 -2.211", "O 1.648 -3.247 -1.267", "O 2.477 0.630 0.115", "O 2.391 -1.885 0.973", "H 0.966 -0.165 3.101", "H -1.250 0.003 4.051", "H 0.027 2.009 3.594", "H -4.163 1.171 2.105", "H -3.108 3.272 1.533", "H -4.017 1.862 -0.206", "H -0.626 -2.433 0.601", "H -2.988 -1.962 0.743", "H -1.775 -1.464 -1.291", "H -0.617 1.578 -2.613", "H -1.474 3.371 -1.225", "H 0.926 3.151 -1.588", "H 0.177 -0.777 -2.779", "H 1.550 0.949 0.142", "H 1.706 -0.532 -2.772", "H 1.363 -2.537 -1.896", "H 0.851 -3.777 -1.110", "H 2.088 -2.419 0.192", "H 2.802 0.571 -1.189", "H 1.681 -1.969 1.628", "H 2.442 -0.310 0.466"], "saddle 4": ["Si 0.973 -1.760 0.283", "Si -0.169 -0.351 1.758", "Si -2.145 -1.433 2.400", "Si 1.178 -0.140 3.666", "Si -0.812 1.974 1.252", "O -0.070 2.213 -1.568", "O -0.185 1.209 -0.281", "F -1.241 -0.955 -3.543", "O -2.187 -0.086 -1.547", "O 2.960 -0.394 -2.932", "O 0.711 0.748 -3.448", "H 2.255 -1.126 -0.141", "H 1.322 -3.070 0.901", "H 0.179 -2.039 -0.942", "H -2.988 -1.702 1.200", "H -1.885 -2.738 3.068", "H -2.940 -0.590 3.334", "H 1.530 -1.473 4.230", "H 2.451 0.559 3.338", "H 0.490 0.639 4.731", "H 0.196 3.080 1.255", "H -1.231 2.077 2.727", "H -2.120 2.396 0.664", "H 0.411 1.359 -2.644", "H 3.711 0.210 -3.061", "H 0.676 2.764 -1.272", "H -1.687 -0.607 -2.642", "H -1.452 0.348 -1.026", "H -2.559 -0.778 -0.977", "H 3.015 -0.669 -2.001", "H 0.012 0.041 -3.559", "H 1.599 0.296 -3.220"]}, "run_times": ["search by a learned potential (OrbMol-v2) plus a model of solvation (32 atoms): 1,030 s on 32 vCPUs (AMD EPYC).", "convergence of saddles, with the descents to their ends, by B3LYP-D4 in C-PCM water, in PySCF, 15 runs (32 atoms): 85 to 2,565 s each on 16 vCPUs (AMD EPYC, Intel Xeon).", "relaxation of the lowest candidates by B3LYP-D4 in C-PCM water, in PySCF, 5 runs (32 atoms): 165 to 915 s each on 16 vCPUs (AMD EPYC, Intel Xeon).", "vibrations by B3LYP-D4 in C-PCM water, in PySCF, 8 runs (32 atoms): 940 to 1,534 s each on 32 vCPUs (AMD EPYC, Intel Xeon).", "def2-TZVPD single points in PySCF, in four functionals in SMD water, and in ωB97M-V also in C-PCM and a vacuum, 11 runs (32 atoms): 680 to 975 s each on 8 vCPUs (AMD EPYC, Intel Xeon).", "search by a learned potential (OrbMol-v2) plus a model of solvation, 3 runs (15 to 18 atoms): 20 to 381 s each on 16 vCPUs (AMD EPYC).", "relaxation of the lowest candidates by B3LYP-D4 in C-PCM water, in PySCF, 2 runs (17 to 18 atoms): 21 to 213 s each on 8 vCPUs (AMD EPYC).", "vibrations by B3LYP-D4 in C-PCM water, in PySCF, 2 runs (17 to 18 atoms): 272 to 277 s each on 16 vCPUs (AMD EPYC).", "relaxation of the lowest candidates by B3LYP-D4 in C-PCM water, in PySCF, 3 runs (3 to 15 atoms): 17 to 128 s each on 4 vCPUs (AMD EPYC).", "vibrations by B3LYP-D4 in C-PCM water, in PySCF, 3 runs (3 to 15 atoms): 7 to 336 s each on 4 vCPUs (AMD EPYC).", "search by a learned potential (OrbMol-v2) plus a model of solvation, 2 runs (3 to 4 atoms): 10 to 60 s each on 4 vCPUs (AMD EPYC).", "def2-TZVPD single points in PySCF, in four functionals in SMD water, and in ωB97M-V also in C-PCM and a vacuum, 5 runs (3 to 18 atoms): 18 to 194 s each on 4 vCPUs (AMD EPYC)."]}